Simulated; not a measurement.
{"formula": "La2MgSn8", "space_group": "P4/mmm", "property": "relaxed structure and formation energy", "method": {"name": "r²SCAN", "program": "dft", "known_error": "On alloys and other crystals with few anions or none in our tests, it missed measured formation enthalpies by 0.05 eV per atom and volumes by 1.5% on average. Its competing phases and elements may have used any of our builds. Put on one zero, their energies agreed within 0.13 meV per atom in nine of ten, but about one magnetic run in fifty ended in another state."}, "notes": ["A learned potential took the relaxation's first steps, and DFT finished it. No distortion of lower symmetry was looked for, except any that an order of spins or orbitals brings, so the crystal may be unstable against one.", "The values with spin–orbit coupling rest on a further run, with no atom moved. All the others leave it out.", "The hull is built from a list of measured and predicted phases of these elements, in the same method. Most of those were relaxed by a learned potential and then loosely by DFT, which in a few left the potential's cell as it was.", "The states at the Fermi level are averaged over about 0.1 eV.", "A label such as Sn1 counts that element's sites, in the structure's order.", "The formation energy is relative to double hcp La, hcp Mg and grey Sn.", "Our list of phases has no other structure of this formula, so none was compared.", "r²SCAN puts grey tin, the reference for Sn, about 0.1 eV per atom too far below white tin, the metal (against the real difference in Mehl et al., arXiv:2010.07168). So a metal's formation energy can be about 0.1 eV too high for each Sn atom, as our fit to measured intermetallics also finds, with a wide scatter. That changes its energy above the hull only where elemental Sn is a competing phase."], "values": {"formation_energy_eV_per_atom": -0.375, "energy_above_hull_meV_per_atom": 69, "cohesive_energy_eV_per_atom": 3.62, "band_gap_eV": 0.0, "states_at_fermi_level_per_eV_per_atom": 0.5, "unenhanced_sommerfeld_coefficient_mJ_per_K2_per_mol_of_atoms": 1.17, "density_g_per_cm3": 6.81, "volume_Å3_per_atom": 27.76, "magnetic_order": "none", "formation_energy_with_spin_orbit_eV_per_atom": -0.375, "band_gap_with_spin_orbit_eV": 0.0, "states_at_fermi_level_with_spin_orbit_per_eV_per_atom": 0.49, "dimensions_of_bonding": 3, "is_polar": false, "nearest_neighbours_Å": {"Mg–Sn": 3.01, "La–Sn": 3.35, "Sn–Sn": 3.35}, "neighbours": {"La": "12 Sn (8 at 3.35 and 4 at 3.49 Å) [cuboctahedron]", "Mg": "8 Sn at 3.01 Å [cube]", "Sn1": "8 Sn (4 at 3.35 and 4 at 3.48 Å) and 4 La at 3.35 Å", "Sn2": "4 La at 3.35 Å and 8 Sn (4 at 3.36 and 4 at 3.48 Å) [cuboctahedron]", "Sn3": "2 Mg at 3.01 Å (104° apart), 6 Sn (4 at 3.35 and 2 at 3.36 Å) and 2 La at 3.49 Å"}, "lowest_mixture_of_other_formulas": [{"formula": "La2Sn5", "space_group": "Cmmm", "share_of_atoms": 0.636, "formation_energy_eV_per_atom": -0.641, "structure_is_from": "the Materials Project"}, {"formula": "Sn", "share_of_atoms": 0.227}, {"formula": "Mg2Sn", "space_group": "Fm-3m", "share_of_atoms": 0.136, "formation_energy_eV_per_atom": -0.26, "structure_is_from": "the Materials Project"}], "energy_above_that_mixture_meV_per_atom": 69}, "structure": {"cell": {"a": 4.737, "c": 13.608}, "sites": [["La", "2g", 0, 0, 0.3254], ["Mg", "1a", 0, 0, 0], ["Sn", "2e", 0, 0.5, 0.5], ["Sn", "2h", 0.5, 0.5, 0.3124], ["Sn", "4i", 0, 0.5, 0.137]], "relaxed_in": "r²SCAN", "before_relaxation": {"source": "a calculated one from the Alexandria database", "space_group": "P4/mmm", "cell": {"a": 4.75, "c": 13.617}, "sites": [["La", "2g", 0, 0, 0.3257], ["Mg", "1a", 0, 0, 0], ["Sn", "2e", 0, 0.5, 0.5], ["Sn", "2h", 0.5, 0.5, 0.3152], ["Sn", "4i", 0, 0.5, 0.1374]]}}, "notes_on_the_results": {"notes": ["No moments survive from a start with parallel spins."]}, "run_times": {"relaxation_and_ground_state": ["The learned potential PET-MAD, first guess at the structure, which DFT may not use (11 atoms): 13 s on 4 vCPUs (AMD EPYC).", "r²SCAN single point, 4 runs (11 atoms): from 11 s (128 k-points, light settings) to 21 s (128 k-points, spin-polarised, light settings) on 4 vCPUs (AMD EPYC), summing to 64 s.", "r²SCAN relaxation (11 atoms, 128 k-points, 6 steps): 9 s on 16 vCPUs (AMD EPYC).", "r²SCAN single point with band energies (11 atoms, 144 k-points, bands at 102 k-points): 14 s on 16 vCPUs (AMD EPYC).", "r²SCAN single point with density of states (11 atoms, 72 k-points, 576-point k-mesh for the density of states): 30 s on 4 vCPUs (AMD EPYC).", "r²SCAN+SOC single point with density of states (11 atoms, 72 k-points, 576-point k-mesh for the density of states): 25 s on 16 vCPUs (AMD EPYC).", "Together these used 20 vCPU-minutes."]}}